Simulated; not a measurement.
{"case": "Ga in place of Ge at the interface of Al(001) on Ge(001)", "method": "The results below are calculated by density functional theory, and not measured. Each follows the name of its functional. The learned potential PET-MAD relaxed 175 starting structures. From its lowest and displacements of the best, r²SCAN in our DFT code (PAW, 500 eV, Gaussian smearing of 0.1 eV) relaxed 19 to 0.02 eV/Å on a shifted 3×3 k-mesh, and gave the listed sites' values on 5×5. The slab has a dipole correction. Its two ends are held, at the distance that PET-MAD's relaxation or else the clean cell gave, unless r²SCAN's stress across it was over 0.3 GPa and so reset that. HSE06, also in our DFT code, ran on the whole cell at r²SCAN's structures. Its value is its difference from r²SCAN on 3×3, added to r²SCAN's. Taking that on 2×2 instead moves the energies and shifts that are given by up to 0.06 eV. For 1 of HSE06's sites our DFT code warned that a state with a gap or unpaired electrons might lie lower, which wasn't pursued. Band edges are the bulk crystal's in the same functional, placed in the cell by the potential at its atoms. For the lower density, only each region's lowest site, and any undistorted rival of a distorted one, were relaxed again by r²SCAN in a wider cell, with spin where they had it and values on 3×3. The meshes leave a change of under about 0.03 eV between the densities unresolved. A site has spin only where a moment is given. Nothing has spin–orbit coupling.", "check_against_measurements": "This method failed its check against measurements: r²SCAN missed 14 segregation and partition energies at silicides and germanides by 0.46 eV (root mean square), against 0.28 eV for guessing zero, though nearly all of those rest on one study each and about half weren't at equilibrium. Its shifts at the lowest site missed 22 measured changes in the effective barrier, mostly at unknown densities of dopant, by 0.26 eV, against 0.29 eV for guessing no change, and had the right sign for only 11 of the 15 that were 0.1 eV or more. No measurement tested the segregation energy from the semiconductor's interior, which site is lowest, the barriers themselves, or any value in HSE06 or at the lower density.", "numerical_checks": "In 24 cases at contacts, r²SCAN single points in VASP came within 0.08 eV of our DFT code's for one segregation energy each and any shift, and a finer k-mesh moved those by up to 0.04 eV. A longer search found no lower site for that energy but for a form of Se in Si that only a dense sheet can take. A slab thinner by a fifth moved four dopants' energies at one contact by up to 0.07 eV from the semiconductor's interior and 0.13 eV from the metal's.", "limits": "This is one ordered interface at 0 K, with one dopant atom in each cell. It has no steps, dislocations, vacancies, clusters or second phases, which can dominate a real sample, and nothing tests whether so much of the dopant would dissolve.", "interface": "Calculated figures here are r²SCAN's, unless another method is named. Al (fcc, space group Fm-3m, with a = 3.99 Å before straining) is laid with its (001) face on Ge(001), and its [1 0 0] direction along the semiconductor's [1 1 0]. The semiconductor has r²SCAN's own lattice, and the contact is strained to fit it, by +0.5% both along that direction and across it. This orientation was picked because it fits a small cell, and needn't be the one in which a real film grows. The Ge ends in a plane of 4 Ge. The next plane has 8 Al, and the one over it 8 Al. The bonds from the semiconductor to the contact, up to 1.2 times the sum of the covalent radii, are 16 Ge–Al of 2.63 to 2.77 Å. The slab has 28 Å of the semiconductor under 16 Å of the contact. The contact's far face is held on the strained crystal's sites, and is bare. Hydrogen closes every bond of the semiconductor's far face. The learned potential PET-MAD searched over where the contact begins and how the two lie, with single atoms of Al added or removed, and r²SCAN relaxed 9 of its lowest structures. The lowest of those was taken. Short anneals with that potential then found no lower arrangement of the same atoms. The search may have missed a lower structure, and kept only abrupt ones, so any mixing or further reaction of the two crystals is left out. The structure wasn't compared with a measured one.", "definitions": "The segregation energy is that of the cell with Ga on the lowest site found at the interface, less that with it on the lowest found in one side's interior, both in place of Ge. It is negative where the dopant prefers the interface, which reaches from about 4.1 Å under the boundary to 3.9 Å over it. The boundary is the height at which Ge, below, meets Al. The energies in sites count from that lowest site at the interface. Every cell is neutral and has one dopant, so in an interior too the dopants form a sheet. Its carriers can pass to the other side, 1 to 2 nm away, so that reference isn't a bulk crystal's at a set Fermi level. The shift is the doped cell's barrier for electrons less the clean cell's, from the electrostatic potential at the deep atoms of each side, so that it includes any band bending in the first 1 to 2 nm. The barrier for holes changes by as much the other way. A barrier lies between the Fermi level and a band edge of bulk Ge, and is negative where the Fermi level is in that band. Ga was also tried in place of Al or as an interstitial, with DFT only where the potential put that near the lowest. Sites that replace different atoms are compared at the chemical potentials that the crystals Ge and Al set.", "warnings": ["Some of these results are doubtful; see the notes after them."], "dopant_density_in_1e14_per_cm2": 1.55, "segregation_energy_eV": {"from the interior of Ge": {"r2SCAN": -0.52, "HSE06": -0.65}}, "electron_barrier_shift_eV": {"r2SCAN": 0.09, "HSE06": 0.12}, "lowest_site_at_the_interface": {"relaxed_in": "r2SCAN", "place": "the second atomic layer of Ge", "sort": "in place of Ge", "height_over_the_boundary_A": -2.4, "neighbours": "4 Ge at 2.44 to 2.55 Å", "replaces_atom": 79}, "barriers_eV": {"r2SCAN": {"clean": {"for electrons": 0.16, "for holes": 0.19}, "doped": {"for electrons": 0.25, "for holes": 0.1}}, "HSE06": {"clean": {"for electrons": 0.41, "for holes": 0.34}, "doped": {"for electrons": 0.53, "for holes": 0.22}}}, "at_a_lower_density_in_r2SCAN": {"dopant_density_in_1e14_per_cm2": 0.78, "segregation_energy_eV": {"from the interior of Ge": null}, "electron_barrier_shift_eV": null, "neighbours_at_the_interface": "4 Ge at 2.45 to 2.55 Å"}, "over_all_sorts_of_site_in_r2SCAN": {"lowest_sort": {"at the interface": "in place of Ge", "inside Ge": "in place of Ge", "inside Al": "in place of Al"}, "segregation_energy_eV": {"from the interior of Ge": -0.52, "from the interior of Al": -0.57}, "electron_barrier_shift_eV": 0.09}, "sites": [{"relaxed_in": "r2SCAN", "place": "the interior of Ge", "sort": "in place of Ge", "height_over_the_boundary_A": -15.2, "neighbours": "4 Ge at 2.42 to 2.43 Å", "replaces_atom": 40, "counts_as_the_interface": false, "energy_eV": {"r2SCAN": 0.52, "HSE06": 0.65}, "raises_the_upper_ends_levels_against_the_lowers_by_eV": {"r2SCAN": -0.4}}, {"relaxed_in": "r2SCAN", "place": "the sixth atomic layer of Ge", "sort": "in place of Ge", "height_over_the_boundary_A": -8.2, "neighbours": "4 Ge at 2.43 Å", "replaces_atom": 45, "counts_as_the_interface": false, "energy_eV": {"r2SCAN": 0.38}, "raises_the_upper_ends_levels_against_the_lowers_by_eV": {"r2SCAN": -0.3}}, {"relaxed_in": "r2SCAN", "place": "the third atomic layer of Ge", "sort": "in place of Ge", "height_over_the_boundary_A": -3.9, "neighbours": "4 Ge at 2.43 to 2.44 Å", "replaces_atom": 78, "counts_as_the_interface": true, "energy_eV": {"r2SCAN": 0.23, "HSE06": 0.26}, "electron_barrier_shift_eV": {"r2SCAN": 0.2, "HSE06": 0.26}}, {"relaxed_in": "r2SCAN", "place": "the second atomic layer of Ge", "sort": "in place of Ge", "height_over_the_boundary_A": -2.4, "neighbours": "4 Ge at 2.44 to 2.55 Å", "replaces_atom": 79, "counts_as_the_interface": true, "energy_eV": {"r2SCAN": 0.0, "HSE06": 0.0}, "electron_barrier_shift_eV": {"r2SCAN": 0.09, "HSE06": 0.12}}, {"relaxed_in": "r2SCAN", "place": "the first atomic layer of Ge", "sort": "in place of Ge", "height_over_the_boundary_A": -0.9, "neighbours": "2 Ge at 2.50 Å and 4 Al at 2.67 to 2.70 Å", "replaces_atom": 80, "counts_as_the_interface": true, "energy_eV": {"r2SCAN": 0.12, "HSE06": 0.06}, "electron_barrier_shift_eV": {"r2SCAN": 0.03, "HSE06": 0.04}}, {"relaxed_in": "r2SCAN", "place": "the interior of Al", "sort": "in place of Al", "height_over_the_boundary_A": 7.0, "neighbours": "12 Al at 2.80 to 2.85 Å", "replaces_atom": 83, "counts_as_the_interface": false, "energy_eV": {"r2SCAN": 0.57}}, {"relaxed_in": "r2SCAN", "place": "the interior of Al", "sort": "in place of Al", "height_over_the_boundary_A": 8.9, "neighbours": "12 Al at 2.80 to 2.86 Å", "replaces_atom": 125, "counts_as_the_interface": false, "energy_eV": {"r2SCAN": 0.6}}], "change_in_an_electrons_potential_energy": {"about": "In r²SCAN, with the dopant on that lowest site: the median over the other atoms in slices of 4 Å, against the deep atoms of Ge.", "height_over_the_boundary_A": [-29, -26, -22, -18, -13, -10, -6, -2, 2, 6, 10, 14, 17], "eV": [0.0, 0.0, 0.0, 0.0, 0.0, 0.01, 0.02, -0.02, -0.08, -0.09, -0.09, -0.1, -0.09]}, "why_null": ["For the lower density's energy from Ge and the lower density's shift: the wider cell rearranged away from the dopant."], "structures": {"about": "Cartesian positions in Å, both relaxed in r²SCAN. The doped one has the lowest site at the interface, and began from PET-MAD's relaxed structure. Atoms count from 1.", "cell": [[8.0261, 0.0, 0.0], [0.0, 8.0261, 0.0], [0.0, 0.0, 60.7106]], "boundary_z": 37.21, "held_atoms": [1, 2, 8, 9, 15, 16, 22, 23, 29, 30, 31, 32, 33, 34, 35, 36, 128, 129, 133, 134, 138, 139, 143, 144, 148, 149, 153, 154, 158, 159, 163, 164], "clean": ["Ge 4.321 4.016 8.206", "Ge 3.968 6.022 9.535", "Ge 5.979 2.009 10.953", "Ge 6.029 4.016 12.371", "Ge 0.010 0.002 13.792", "Ge 0.005 2.009 15.214", "Ge 2.012 6.021 16.637", "Ge 4.321 0.003 8.206", "Ge 3.968 2.009 9.535", "Ge 5.979 6.022 10.953", "Ge 6.029 0.002 12.371", "Ge 0.010 4.015 13.792", "Ge 0.005 6.022 15.214", "Ge 2.012 2.008 16.637", "Ge 0.307 4.016 8.206", "Ge 7.981 6.022 9.535", "Ge 1.966 2.009 10.952", "Ge 2.016 4.015 12.371", "Ge 4.023 0.002 13.792", "Ge 4.018 2.009 15.214", "Ge 6.025 6.021 16.637", "Ge 0.308 0.003 8.206", "Ge 7.981 2.009 9.535", "Ge 1.966 6.022 10.952", "Ge 2.016 0.002 12.371", "Ge 4.023 4.015 13.792", "Ge 4.018 6.022 15.214", "Ge 6.025 2.008 16.637", "H 5.827 4.016 7.945", "H 3.671 4.016 6.823", "H 5.828 0.003 7.946", "H 3.671 0.003 6.823", "H 1.815 4.016 7.948", "H 7.686 4.016 6.822", "H 7.685 0.004 6.822", "H 1.815 0.003 7.946", "Ge 2.012 0.002 18.060", "Ge 4.019 4.015 19.483", "Ge 4.019 6.021 20.907", "Ge 6.026 2.008 22.330", "Ge 6.027 4.014 23.754", "Ge 0.007 0.001 25.177", "Ge 0.008 2.007 26.601", "Ge 2.014 6.020 28.024", "Ge 2.015 0.000 29.448", "Ge 4.022 4.013 30.872", "Ge 2.012 4.015 18.060", "Ge 4.019 0.001 19.483", "Ge 4.019 2.008 20.907", "Ge 6.026 6.021 22.330", "Ge 6.027 0.001 23.754", "Ge 0.007 4.014 25.177", "Ge 0.008 6.020 26.601", "Ge 2.014 2.007 28.024", "Ge 2.015 4.013 29.448", "Ge 4.021 0.000 30.872", "Ge 6.025 0.002 18.060", "Ge 0.006 4.014 19.483", "Ge 0.006 6.021 20.907", "Ge 2.013 2.008 22.330", "Ge 2.014 4.014 23.754", "Ge 4.020 0.001 25.177", "Ge 4.021 2.007 26.601", "Ge 6.027 6.020 28.024", "Ge 6.028 0.000 29.448", "Ge 0.008 4.013 30.872", "Ge 6.025 4.015 18.060", "Ge 0.006 0.001 19.483", "Ge 0.006 2.008 20.907", "Ge 2.013 6.021 22.330", "Ge 2.014 0.001 23.754", "Ge 4.020 4.014 25.177", "Ge 4.021 6.020 26.601", "Ge 6.027 2.007 28.024", "Ge 6.028 4.013 29.447", "Ge 0.009 0.000 30.872", "Ge 4.022 6.020 32.296", "Ge 6.029 2.006 33.722", "Ge 6.030 4.013 35.158", "Ge 0.011 -0.001 36.727", "Al 4.026 6.018 38.415", "Al 6.033 8.024 42.441", "Al 4.027 8.023 44.423", "Al 6.033 6.017 40.455", "Al 4.027 6.017 42.447", "Al 2.021 6.017 44.401", "Al 0.013 4.011 40.532", "Al 2.019 4.011 38.607", "Ge 4.022 2.006 32.296", "Ge 6.029 6.019 33.721", "Ge 6.030 0.000 35.158", "Ge 0.011 4.012 36.727", "Al 4.026 2.005 38.416", "Al 6.033 4.011 42.441", "Al 4.027 4.010 44.423", "Al 6.033 2.004 40.455", "Al 4.027 2.004 42.447", "Al 2.021 2.004 44.401", "Al 0.013 8.024 40.532", "Al 2.019 8.024 38.607", "Ge 0.009 6.019 32.296", "Ge 2.016 2.006 33.721", "Ge 2.017 4.013 35.158", "Ge 4.024 8.025 36.727", "Al 0.013 6.018 38.416", "Al 2.020 8.024 42.441", "Al 0.014 8.023 44.423", "Al 2.020 6.017 40.455", "Al 0.014 6.017 42.447", "Al 6.034 6.017 44.401", "Al 4.026 4.011 40.532", "Al 6.032 4.011 38.607", "Ge 0.009 2.007 32.296", "Ge 2.016 6.019 33.722", "Ge 2.017 0.000 35.158", "Ge 4.024 4.012 36.727", "Al 0.013 2.005 38.415", "Al 2.020 4.011 42.441", "Al 0.014 4.010 44.423", "Al 2.020 2.004 40.455", "Al 0.014 2.004 42.447", "Al 6.034 2.004 44.401", "Al 4.026 8.024 40.532", "Al 6.032 8.024 38.607", "Al 6.034 8.023 46.364", "Al 4.028 8.023 48.312", "Al 2.022 8.022 50.267", "Al 0.016 8.022 52.225", "Al 6.041 8.022 54.211", "Al 4.028 6.016 46.370", "Al 2.022 6.016 48.319", "Al 0.016 6.016 50.270", "Al 6.035 6.015 52.225", "Al 4.035 6.015 54.211", "Al 6.034 4.010 46.364", "Al 4.028 4.010 48.312", "Al 2.022 4.009 50.267", "Al 0.016 4.009 52.225", "Al 6.041 4.009 54.211", "Al 4.028 2.003 46.370", "Al 2.022 2.003 48.319", "Al 0.015 2.003 50.270", "Al 6.035 2.002 52.225", "Al 4.035 2.002 54.211", "Al 2.021 8.023 46.364", "Al 0.015 8.023 48.312", "Al 6.035 8.022 50.267", "Al 4.029 8.022 52.225", "Al 2.028 8.022 54.211", "Al 0.015 6.016 46.370", "Al 6.035 6.016 48.319", "Al 4.029 6.016 50.270", "Al 2.022 6.015 52.225", "Al 0.022 6.015 54.211", "Al 2.021 4.010 46.364", "Al 0.015 4.010 48.312", "Al 6.035 4.009 50.267", "Al 4.029 4.009 52.225", "Al 2.028 4.009 54.211", "Al 0.015 2.003 46.370", "Al 6.035 2.003 48.319", "Al 4.029 2.003 50.270", "Al 2.022 2.002 52.225", "Al 0.022 2.002 54.211"], "doped": ["Ge 4.321 4.016 8.293", "Ge 3.968 6.023 9.622", "Ge 5.979 2.009 11.039", "Ge 6.029 4.016 12.457", "Ge 0.009 0.003 13.877", "Ge 0.004 2.009 15.299", "Ge 2.011 6.022 16.721", "Ge 4.321 0.003 8.294", "Ge 3.968 2.009 9.622", "Ge 5.979 6.023 11.039", "Ge 6.029 0.003 12.457", "Ge 0.009 4.016 13.877", "Ge 0.004 6.022 15.299", "Ge 2.011 2.009 16.721", "Ge 0.307 4.016 8.294", "Ge 7.981 6.022 9.622", "Ge 1.966 2.009 11.039", "Ge 2.016 4.016 12.457", "Ge 4.022 0.003 13.877", "Ge 4.017 2.009 15.299", "Ge 6.024 6.022 16.720", "Ge 0.308 0.003 8.293", "Ge 7.981 2.009 9.622", "Ge 1.966 6.022 11.039", "Ge 2.016 0.003 12.457", "Ge 4.022 4.016 13.877", "Ge 4.017 6.022 15.299", "Ge 6.024 2.009 16.721", "H 5.828 4.016 8.032", "H 3.671 4.016 6.910", "H 5.828 0.003 8.033", "H 3.672 0.003 6.910", "H 1.815 4.016 8.035", "H 7.686 4.016 6.909", "H 7.685 0.004 6.909", "H 1.815 0.003 8.033", "Ge 2.012 0.003 18.143", "Ge 4.018 4.015 19.565", "Ge 4.019 6.022 20.988", "Ge 6.026 2.007 22.411", "Ge 6.026 4.014 23.832", "Ge 0.007 0.001 25.256", "Ge 0.008 2.008 26.678", "Ge 2.014 6.017 28.101", "Ge 2.015 0.000 29.520", "Ge 4.025 4.013 30.950", "Ge 2.012 4.016 18.143", "Ge 4.018 0.002 19.565", "Ge 4.019 2.008 20.988", "Ge 6.026 6.021 22.410", "Ge 6.026 0.001 23.834", "Ge 0.007 4.014 25.254", "Ge 0.008 6.019 26.678", "Ge 2.014 2.009 28.101", "Ge 2.015 4.013 29.530", "Ge 4.021 0.000 30.940", "Ge 6.025 0.003 18.143", "Ge 0.005 4.015 19.565", "Ge 0.006 6.022 20.988", "Ge 2.012 2.008 22.410", "Ge 2.013 4.014 23.832", "Ge 4.019 0.001 25.256", "Ge 4.020 2.008 26.677", "Ge 6.027 6.019 28.098", "Ge 6.028 0.000 29.519", "Ge 0.005 4.013 30.950", "Ge 6.025 4.016 18.143", "Ge 0.005 0.002 19.565", "Ge 0.006 2.008 20.988", "Ge 2.013 6.021 22.410", "Ge 2.013 0.001 23.833", "Ge 4.020 4.014 25.254", "Ge 4.020 6.019 26.678", "Ge 6.027 2.008 28.098", "Ge 6.028 4.013 29.522", "Ge 0.009 0.000 30.940", "Ge 4.043 6.025 32.369", "Ge 6.029 2.028 33.821", "Ga 6.031 4.013 35.241", "Ge 0.006 -0.002 36.750", "Al 4.024 6.027 38.451", "Al 6.034 8.024 42.448", "Al 4.031 8.023 44.430", "Al 6.033 6.012 40.469", "Al 4.029 6.018 42.459", "Al 2.021 6.016 44.408", "Al 0.013 4.011 40.550", "Al 2.020 4.011 38.580", "Ge 4.043 2.001 32.369", "Ge 6.029 5.997 33.821", "Ge 6.030 -0.001 35.181", "Ge 0.038 4.012 36.776", "Al 4.024 1.995 38.451", "Al 6.034 4.011 42.446", "Al 4.030 4.010 44.430", "Al 6.033 2.010 40.470", "Al 4.029 2.003 42.459", "Al 2.021 2.004 44.407", "Al 0.016 8.024 40.553", "Al 2.020 8.025 38.631", "Ge -0.012 6.025 32.369", "Ge 2.015 2.003 33.765", "Ge 2.017 4.013 35.197", "Ge 4.029 8.024 36.750", "Al 0.017 6.027 38.451", "Al 2.021 8.024 42.444", "Al 0.011 8.023 44.430", "Al 2.020 6.004 40.461", "Al 0.013 6.018 42.459", "Al 6.034 6.014 44.410", "Al 4.027 4.011 40.551", "Al 6.033 4.011 38.585", "Ge -0.012 2.001 32.369", "Ge 2.016 6.022 33.765", "Ge 2.017 -0.001 35.199", "Ge 3.999 4.011 36.776", "Al 0.017 1.995 38.451", "Al 2.021 4.011 42.455", "Al 0.012 4.010 44.430", "Al 2.020 2.018 40.462", "Al 0.013 2.003 42.459", "Al 6.034 2.007 44.410", "Al 4.024 8.024 40.553", "Al 6.033 8.024 38.626", "Al 6.035 8.023 46.369", "Al 4.029 8.023 48.315", "Al 2.022 8.022 50.264", "Al 0.016 8.022 52.225", "Al 6.041 8.022 54.211", "Al 4.028 6.016 46.375", "Al 2.022 6.015 48.320", "Al 0.015 6.016 50.270", "Al 6.036 6.015 52.225", "Al 4.035 6.015 54.211", "Al 6.035 4.010 46.370", "Al 4.031 4.010 48.314", "Al 2.022 4.009 50.266", "Al 0.016 4.009 52.225", "Al 6.041 4.009 54.211", "Al 4.028 2.004 46.375", "Al 2.022 2.003 48.320", "Al 0.015 2.002 50.270", "Al 6.036 2.002 52.225", "Al 4.035 2.002 54.211", "Al 2.022 8.023 46.368", "Al 0.015 8.023 48.314", "Al 6.035 8.022 50.268", "Al 4.029 8.022 52.225", "Al 2.028 8.022 54.211", "Al 0.015 6.016 46.375", "Al 6.035 6.016 48.322", "Al 4.030 6.016 50.270", "Al 2.022 6.015 52.225", "Al 0.022 6.015 54.211", "Al 2.022 4.010 46.369", "Al 0.013 4.010 48.314", "Al 6.035 4.009 50.267", "Al 4.029 4.009 52.225", "Al 2.028 4.009 54.211", "Al 0.015 2.004 46.375", "Al 6.035 2.003 48.322", "Al 4.030 2.002 50.270", "Al 2.022 2.002 52.225", "Al 0.022 2.002 54.211"]}, "notes_on_the_results": {"warnings": ["On some of the other sites r²SCAN's Fermi level reaches a band edge, which limits their shifts.", "In r²SCAN a site about halfway to the interior of Ge differs from the like site there by −0.14 eV, so that reference depends on its depth or its neighbours."]}, "run_times": ["r²SCAN relaxation in our DFT code, 21 runs (164 atoms): 214 to 580 s each on 16 vCPUs (AMD EPYC).", "search of the dopant's sites with the learned potential PET-MAD (164 atoms): 543 s on 16 vCPUs (AMD EPYC).", "r²SCAN single point in our DFT code, 23 runs (1 to 164 atoms): 5 to 502 s each on 16 vCPUs (AMD EPYC).", "HSE06 single point in our DFT code, 5 runs (164 atoms): 221 to 685 s each on 60 vCPUs (AMD EPYC, Intel Xeon).", "HSE06 single point in our DFT code, 5 runs (164 atoms): 142 to 214 s each on 32 vCPUs (AMD EPYC).", "r²SCAN relaxation in our DFT code, 6 runs (328 atoms): 268 to 556 s each on 32 vCPUs (AMD EPYC).", "r²SCAN single point in our DFT code, 3 runs (328 atoms): 477 to 566 s each on 32 vCPUs (AMD EPYC).", "r²SCAN band edges of a bulk crystal in our DFT code, 2 runs (2 atoms): 6 to 7 s each on 16 vCPUs (AMD EPYC).", "HSE06 band edges of a bulk crystal in our DFT code (2 atoms): 9 s on 16 vCPUs (AMD EPYC)."]}